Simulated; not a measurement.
{"formula": "Cr2Fe3Rh4", "space_group": "C2/m", "property": "magnetocrystalline anisotropy and orbital moments", "method": {"name": "r²SCAN with spin–orbit coupling, in the projected form, by second variation, summed by tetrahedra, without the spins' canting", "program": "dft", "known_error": "On 20 ferromagnetic metals in our tests, given their measured structures and orders, it had the measured easy direction for 16 and the anisotropy constant within a factor of two for 10, but another order can reverse its sign. r²SCAN has no unique form for spins that can tilt. On 60 random magnets with small cells, in the DFT code but with smearing, older PAW data and coarser k-meshes, the spin–orbit part in its multicollinear form, which we trust less, differed from the projected form's by a median of 21%, and had the other sign for 6."}, "notes": ["The anisotropy field is 2K/M, the magnetic hardness is √(K/μ₀M²), and the bound on the energy product is for a coercivity as large as that field.", "The anisotropy is for 0 K, and includes the dipolar energy. We haven't tested the orbital moments against measurements.", "The remaining notes are on the crystal's structure and ground state.", "r²SCAN puts the magnetic metals Cr, Fe and Co too low in energy beside many of their compounds, so one that has been made can seem unstable, most of all where that element is among its competing phases.", "r²SCAN can give a metal moments that are too large, or that the real one lacks, and can choose the wrong order."], "structure": {"cell": {"a": 8.563, "b": 2.731, "c": 11.08, "beta": 111.83}, "sites": [["Cr", "4i", 0.4435, 0, 0.7752], ["Fe", "2a", 0, 0, 0], ["Fe", "4i", 0.1124, 0, 0.4476], ["Rh", "4i", 0.2243, 0, 0.8906], ["Rh", "4i", 0.3311, 0, 0.3369]], "relaxed_in": "r²SCAN", "starting_structure": "a calculated one from the Alexandria database"}, "values": {"anisotropy_constant_MJ_per_m3": 0.17, "anisotropy_energy_meV_per_magnetic_atom": 0.026, "easy_axis": "b", "hard_axis": "[1 0 0.24]", "direction_is_clear_of_the_k_point_error": true, "anisotropy_field_T": 1.0, "magnetic_hardness_parameter": 1.08, "bound_on_the_energy_product_kJ_per_m3": 36, "spin_magnetisation_T": 0.43, "orbital_moments_μB": {"spins along b": {"Cr": 0.007, "Fe1": 0.056, "Fe2": 0.062, "Rh1": 0.034, "Rh2": 0.048}, "spins along [0.09 0 1]": {"Cr": 0.013, "Fe1": 0.071, "Fe2": 0.067, "Rh1": 0.038, "Rh2": 0.047}}}, "ground_state": {"method": "r²SCAN", "program": "dft", "energy_above_hull_meV_per_atom": 149, "magnetic_order": "ferrimagnetic"}, "notes_on_the_results": {"notes": ["In the calculated order, spins are parallel out to 2.59 Å, and opposed in all of the Cr–Fe2 pairs at 2.70 Å and in all of the Cr–Fe1 pairs at 2.72 Å. An element's sites are numbered as they come in the structure. The real crystal's pattern can be another.", "Spin–orbit coupling is added to the collinear state by second variation. In r²SCAN the spin moments within atomic spheres are Cr −2.91, Fe1 3.17, Fe2 3.09, Rh1 0.35, Rh2 0.51 μB. The magnetic atoms are taken to be those of Cr, Fe1 and Fe2.", "The easiest direction is b. Spins along [0.09 0 1] cost 0.0256 meV per magnetic atom more, and along [1 0 0.24], the hardest, 0.0473. The barrier between the first two is K = 0.171 MJ/m³, to within about 0.031 from the k-points and how they are summed.", "In meV per magnetic atom, the energy along [0.09 0 1] less that along b is made of −0.098 from spin–orbit coupling in second variation with smearing, −0.008 from removing the smearing and +0.131 from the dipolar fields between the atoms (without a sample's shape). Half the change in each element's spin–orbit energy is Cr +0.032, Fe −0.045, Rh −0.080. That splits what two elements cause together equally between them, and would add up to the first part if second order were exact.", "Orbital moments are means over a site's atoms, projected on orthogonalised (Löwdin) atomic orbitals, in second variation, and positive where parallel to the atom's spin.", "The dipolar part is summed over the spin density of the run without spin–orbit coupling. It leaves out each atom's field on itself, taking an atom to be all the points that lie nearest to it. With touching spheres as the atoms, it would be +0.132 meV per magnetic atom, in place of +0.131.", "In its projected form, r²SCAN sees the spin density only along the direction that is being tested, so a tilt of the spins away from that direction has no exchange field. Symmetry lets the spins cant when they lie along some of these directions. The projected form leaves out the energy of that canting, which can exceed the whole anisotropy, and reverse its sign.", "The finest k-mesh has 10,935 points. The directions' energies are summed on it by tetrahedra, which have no smearing but converge more slowly with the k-mesh. The density, the spin and orbital moments and the elements' shares have a Gaussian smearing of 0.1 eV. The PAW data and the cutoff, of 561 eV, are the defaults of the DFT code."]}, "run_times": {"this_property": ["r²SCAN single point (9 atoms, 405 k-points, spin-polarised): 31 s on 8 vCPUs (Intel Xeon).", "NumPy and SciPy, dipolar sum over the spin density: 4 s on 8 vCPUs (Intel Xeon).", "r²SCAN single point with force-theorem magnetic anisotropy, continued from the converged state, 2 runs (9 atoms, 405 k-points, spin-polarised): 5.3 min (3,240-point k-mesh for the non-self-consistent bands) and 14 min (10,935-point k-mesh for the non-self-consistent bands) on 8 vCPUs (Intel Xeon).", "Together these used 2.6 vCPU-hours."]}}